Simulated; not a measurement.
{"formula": "Co3Ni4Ir", "space_group": "C2/m", "property": "relaxed structure and formation energy", "method": {"name": "r²SCAN", "program": "dft", "known_error": "On magnetic metals in our tests, it missed measured formation enthalpies by 0.08 eV per atom and volumes by 2% on average. Its competing phases and elements may have used any of our builds. Put on one zero, their energies agreed within 0.13 meV per atom in nine of ten, but about one magnetic run in fifty ended in another state."}, "notes": ["A learned potential took the relaxation's first steps, and DFT finished it. No distortion of lower symmetry was looked for, except any that an order of spins or orbitals brings, so the crystal may be unstable against one.", "The values with spin–orbit coupling rest on a further run, with no atom moved and the spins started along c. All the others leave it out.", "The hull is built from a list of measured and predicted phases of these elements, in the same method. Most of those were relaxed by a learned potential and then loosely by DFT, which in a few left the potential's cell as it was.", "In our tests the cohesive energies of 22 transition metals missed by 0.4 eV per atom on average, and a compound carries its elements' errors in proportion.", "The states at the Fermi level are averaged over about 0.1 eV.", "A label such as Co1 counts that element's sites, in the structure's order.", "The formation energy is relative to ferromagnetic fcc Co (lower in r²SCAN than its usual form), ferromagnetic fcc Ni and fcc Ir.", "Our list of phases has no other structure of this formula, so none was compared.", "r²SCAN puts the magnetic metals Cr, Fe and Co too low in energy beside many of their compounds, so one that has been made can seem unstable, most of all where that element is among its competing phases. In our tests, the formation energies of CoSb, Co₂P, Zr₂Co, HfCo₂, FeGe, FeSi and Cr₃Si lay about 0.1 to 0.2 eV per atom above measured ones, but those of Pt's alloys with Cr or Fe (CrPt₃, FePt, FePt₃ and Fe₃Pt) lay about as far below.", "r²SCAN can give a metal moments that are too large, or that the real one lacks, and can choose the wrong order."], "structure": {"cell": {"a": 16.95, "b": 2.531, "c": 4.319, "beta": 104.58}, "sites": [["Co", "2a", 0, 0, 0], ["Co", "4i", 0.25, 0, 0.249], ["Ni", "4i", 0.1283, 0, 0.4626], ["Ni", "4i", 0.3723, 0, 0.0317], ["Ir", "2d", 0, 0.5, 0.5]], "relaxed_in": "r²SCAN", "before_relaxation": {"source": "a calculated one from the Alexandria database", "space_group": "C2/m", "cell": {"a": 17.05, "b": 2.55, "c": 4.373, "beta": 104.65}, "sites": [["Co", "2a", 0, 0, 0], ["Co", "4i", 0.25, 0, 0.2487], ["Ni", "4i", 0.1282, 0, 0.4621], ["Ni", "4i", 0.3722, 0, 0.032], ["Ir", "2d", 0, 0.5, 0.5]]}}, "values": {"formation_energy_eV_per_atom": 0.033, "energy_above_hull_meV_per_atom": 57, "cohesive_energy_eV_per_atom": 4.96, "band_gap_eV": 0.0, "states_at_fermi_level_per_eV_per_atom": 0.98, "unenhanced_sommerfeld_coefficient_mJ_per_K2_per_mol_of_atoms": 2.3, "density_g_per_cm3": 11.18, "volume_Å3_per_atom": 11.21, "magnetic_order": "ferromagnetic", "kind_of_order_is_decided_in_this_method": true, "net_moment_μB_per_formula_unit": 9.08, "formation_energy_with_spin_orbit_eV_per_atom": 0.03, "band_gap_with_spin_orbit_eV": 0.0, "states_at_fermi_level_with_spin_orbit_per_eV_per_atom": 0.98, "dimensions_of_bonding": 3, "is_polar": false, "nearest_neighbours_Å": {"Co–Ni": 2.46, "Co–Ir": 2.5}, "neighbours": {"Co1": "4 Ir at 2.50 Å, 2 Co at 2.53 Å and 6 Ni (4 at 2.54 and 2 at 2.56 Å) [cuboctahedron]", "Co2": "6 Ni (1 at 2.46, 4 at 2.47 and 1 at 2.48 Å) and 6 Co (2 at 2.50, 2 at 2.51 and 2 at 2.53 Å) [cuboctahedron]", "Ni1": "4 Co (1 at 2.46, 2 at 2.47 and 1 at 2.56 Å), 6 Ni (2 at 2.48 and 4 at 2.53 Å) and 2 Ir at 2.56 Å [anticuboctahedron]", "Ni2": "5 Co (2 at 2.47, 1 at 2.48 and 2 at 2.54 Å), 6 Ni (2 at 2.48 and 4 at 2.53 Å) and 1 Ir at 2.56 Å [anticuboctahedron]", "Ir": "4 Co at 2.50 Å, 2 Ir at 2.53 Å and 6 Ni at 2.56 Å [cuboctahedron]"}, "lowest_mixture_of_other_formulas": [{"formula": "CoNi", "space_group": "Pmma", "share_of_atoms": 0.75, "formation_energy_eV_per_atom": -0.024, "structure_is_from": "our own calculations"}, {"formula": "NiIr", "space_group": "I4_1/amd", "share_of_atoms": 0.25, "formation_energy_eV_per_atom": -0.021, "structure_is_from": "Alexandria"}], "energy_above_that_mixture_meV_per_atom": 57}, "run_times": {"relaxation_and_ground_state": ["The learned potential PET-OMat, first guess at the structure, which DFT may not use (8 atoms): 11 s on 4 vCPUs (AMD EPYC).", "r²SCAN single point, 2 runs (8 atoms): 11 s (96 k-points, spin-polarised) and 12 s (512 k-points, light settings) on 4 vCPUs (AMD EPYC).", "r²SCAN single point, 41 runs (spin-polarised): from 6 s (8 atoms, 512 k-points, light settings) to 42 s (16 atoms, 320 k-points, light settings) on 16 vCPUs (AMD EPYC), summing to 14 min.", "r²SCAN relaxation, 6 runs (spin-polarised): from 11 s (8 atoms, 405 k-points, 6 steps) to 91 s (16 atoms, 252 k-points, 8 steps) on 16 vCPUs (AMD EPYC), summing to 3.4 min.", "r²SCAN single point, 2 runs (16 atoms, 280 k-points, spin-polarised, light settings): 1.8 to 1.9 min each on 16 vCPUs (AMD EPYC).", "r²SCAN single point with band energies, 2 runs (8 atoms, 960 k-points, bands at 348 k-points, spin-polarised): 22 to 24 s each on 16 vCPUs (AMD EPYC).", "r²SCAN single point with density of states (8 atoms, 225 k-points, 1,800-point k-mesh for the density of states, spin-polarised): 20 s on 16 vCPUs (AMD EPYC).", "r²SCAN+SOC single point with density of states (8 atoms, 225 k-points, 1,800-point k-mesh for the density of states): 63 s on 16 vCPUs (AMD EPYC).", "Together these used 6.3 vCPU-hours."]}}